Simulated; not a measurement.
{"material": "amorphous In₉₀Si₁₀ oxide", "nominal_atomic_percent": {"In": 35.29, "O": 60.78, "Si": 3.92}, "how_its_cells_were_made": "The learned potential PET-MAD-S 1.6 cooled 6 melts of about 102 atoms (starting temperature 3300 to 3700 K) at 74 to 220 K/ps, with its pressure corrected to DFT's, to 45% of their starting temperature, and then to 300 K in a few ps. VASP, in r²SCAN+rVV10 without spin, then relaxed each glass's atoms and volume at 0 K. Springs kept the hot anions from pairing. So fast a quench leaves more disorder than a real glass has, and the composition may really crystallise or unmix.", "cells": 6, "density": {"method": "The volume that VASP's r²SCAN+rVV10 gave after the learned potential's quench.", "known_error": "It was 4% from the measured density (root mean square) in 45 oxide glasses and dense films.", "g_per_cm3": 6.47}, "thermal_conductivity": {"method": "Calculated by the harmonic theory of Allen and Feldman, in r²SCAN+rVV10 without spin, by our plane-wave PAW DFT code. That relaxed each cell's atoms again at its volume, to 0.003 eV/Å, and found its force constants by perturbation theory, at 500 eV and Γ. They were interpolated to 4×4×4 wavevectors, with the long-ranged forces of the Born charges. A mode's diffusivity sums its couplings to the others by the heat flux, and we gave that sum's delta function a Gaussian's standard deviation of 0.98 to 1 meV, which is four spacings of the lower half of the modes. The modes have Bose–Einstein statistics, and the structure is frozen at every temperature. Anharmonicity, the long free paths of sound waves, any electrons' heat and a film's interfaces are left out.", "known_error": "It usually reads low, and it failed its check on films. For about 55 bulk oxide glasses at room temperature, it gave a median 0.8 of the measured value, and 0.65 to 1.1 for eight in ten. About a quarter of those were measured as diffusivities, which we multiplied by our own heat capacities. For 19 oxide and nitride films the median was 0.8 too, but that range was 0.5 to 1.6, and it predicted the changes between one laboratory's films no better than assuming none. In–Zn and In–Ga–Zn oxides read 0.45 to 0.75, and no oxide of Hf or Zr could be checked. Other temperatures are nearly unchecked, and the cold values can be much lower still, as Si₃N₄'s was at 100 K.", "numerical_tests": "In tests on three to fourteen oxide cells each, other k-points, a higher cutoff or HSE06 moved the value at 300 K by under 2%. Twice the atoms moved Al₂O₃'s by 2%, and SiO₂'s by −1 ± 8%. VASP's force constants, with our own sum, agreed within 3% in two cells.", "cautions": ["Some of these results are doubtful; see the notes after them."], "at_300_k_w_per_m_k": 0.742, "its_standard_error_over_the_cells": 0.01, "by_cell_at_300_k_w_per_m_k": {"1": 0.735, "2": 0.751, "3": 0.779, "4": 0.729, "5": 0.752, "6": 0.708}, "thermal_diffusivity_at_300_k_mm2_per_s": 0.306, "by_temperature_w_per_m_k": {"100 K": 0.432, "150 K": 0.559, "200 K": 0.645, "250 K": 0.703, "300 K": 0.742, "400 K": 0.79, "500 K": 0.815, "600 K": 0.83}, "notes_on_the_results": {"cautions": ["In cell 3, the Bragg reflections are near or over our limit for a glass, so there may be some crystalline order.", "In cell 2, some interpolated modes away from Γ are imaginary, and are left out."]}}, "minimum_thermal_conductivity": {"method": "Cahill and Pohl's formula, for comparison, with the speeds of sound from Voigt's averages of VASP's r²SCAN+rVV10 elastic constants. For those a learned potential proposed how the ions follow a strain.", "known_error": "For about 75 oxides and nitrides, the value at 300 K was a median 1.0 times the measured one, and 0.7 to 1.6 for eight in ten. Such cells' Young's moduli average about a fifth under the measured ones, so the speeds are probably a tenth low.", "longitudinal_and_transverse_speeds_km_per_s": [4.91, 2.44], "at_300_k_w_per_m_k": 0.88, "at_high_temperature_w_per_m_k": 0.97}, "thermodynamics": {"method": "Our harmonic sums over the same r²SCAN+rVV10 modes of our DFT code, at constant volume.", "known_error": "They weren't checked against measurements. They leave out anharmonicity, expansion, the glass transition and the configurational entropy.", "heat_capacity_j_per_g_k": {"100 K": 0.171, "150 K": 0.246, "200 K": 0.303, "250 K": 0.345, "300 K": 0.375, "400 K": 0.414, "500 K": 0.436, "600 K": 0.45}, "vibrational_entropy_at_300_k_j_per_k_and_mole_of_atoms": 21.8, "zero_point_energy_mev_per_atom": 64.8}, "vibrations": {"method": "Our sums over the same harmonic r²SCAN+rVV10 modes and Allen–Feldman diffusivities of our DFT code, with the cells pooled. A participation ratio is 1 where all atoms share a mode's energy equally.", "known_error": "They weren't checked against measurements. In four cells of various glasses, VASP's wavenumbers agreed within about 5 cm⁻¹ (root mean square). So small a cell describes the lowest band poorly, and overstates a localised mode's participation ratio.", "columns": ["per cent of the modes", "their mean diffusivity in mm²/s", "per cent of the conductivity at 300 K", "their mean participation ratio at Γ", "per cent of the infrared intensity at Γ, by the Born charges of every cell"], "by_wavenumber_per_cm": {"0 to 100": [11.9, 0.516, 25.7, 0.26, 1.7], "100 to 200": [21.7, 0.392, 34.5, 0.33, 7.8], "200 to 300": [15.0, 0.222, 12.7, 0.34, 13.1], "300 to 400": [12.5, 0.224, 9.4, 0.26, 19.5], "400 to 500": [13.0, 0.246, 9.3, 0.26, 24.5], "500 to 600": [12.6, 0.211, 6.5, 0.23, 12.5], "600 to 700": [7.5, 0.099, 1.6, 0.11, 5.2], "700 to 800": [0.8, 0.022, 0.0, 0.03, 0.9], "800 to 900": [2.2, 0.029, 0.1, 0.04, 5.2], "900 to 1000": [2.3, 0.057, 0.1, 0.04, 8.0], "1000 to 1100": [0.4, 0.035, 0.0, 0.03, 1.3], "1100 to 1200": [0.1, 0.041, 0.0, 0.01, 0.3]}}, "dielectric_response": {"method": "Perturbation theory in r²SCAN+rVV10 by our DFT code, on a shifted 2×2×2 mesh, with the ions' part from the harmonic modes at Γ. One soft mode can dominate that part in a cell, so these are medians over every cell.", "known_error": "These weren't themselves checked against measurements. In 356 oxide cells both constants were a median 2% above those of a method in VASP, whose static constant erred by about 25% against measured oxides. That one was 1.6 to 1.8 times too high for five of nine films with much La or Zr, and only 0.4 to 0.6 of the four highest measured constants, those of Nb₂O₅, SrTa₂O₆, LaLuO₃ and a bismuth borate.", "electronic_dielectric_constant": 4.26, "static_dielectric_constant": 16.0, "mean_born_charges_e": {"In": 3.25, "O": -2.1, "Si": 3.25}}, "notes_on_the_results": {"remarks": ["2 of the 6 melts showed Bragg peaks at first, and ended amorphous only when cooled again, faster."]}, "run_times": ["r²SCAN+rVV10 relaxation, perturbation theory with a field and Allen–Feldman sums in our DFT code, 6 runs (102 atoms): 614 to 895 s each on 16 vCPUs (AMD EPYC)."]}